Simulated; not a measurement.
{"formula": "KZn4(BO3)3", "space_group": "P2/c", "property": "the band gap in the modified Becke–Johnson potential, a semilocal stand-in for a hybrid", "method": {"name": "the mBJ potential, starting from the crystal as relaxed in r²SCAN", "program": "VASP 6.6.1", "run_in": "mBJ", "in_general": "Tran and Blaha's potential (2009) is made for gaps. It is self-consistent on the ground state's structure and magnetic order, without spin–orbit coupling. In our tests against measured gaps, it erred by 0.2 eV without bias for 29 common s–p semiconductors, where r²SCAN was 0.55 too low. mBJ averaged 0.7 too low for wide-gap insulators, 0.4 for empty d shells and 1.3 for copper(I). Open d shells can be far off. VASP gives the potential and its levels, and our own scripts find the band edges.", "caveats": ["The authors of mBJ fitted its two parameters to the measured band gaps of 23 solids, and this crystal may have been among them."]}, "structure": {"cell": {"a": 6.891, "b": 4.99, "c": 12.508, "beta": 92.81}, "sites": [["K", "2e", 0, 0.2012, 0.25], ["Zn", "4g", 0.208, 0.337, 0.5601], ["Zn", "4g", 0.4881, 0.1515, 0.1231], ["B", "2f", 0.5, 0.6557, 0.25], ["B", "4g", 0.1868, 0.1507, 0.9502], ["O", "2f", 0.5, 0.3793, 0.25], ["O", "4g", 0.039, 0.2497, 0.8882], ["O", "4g", 0.2576, 0.1091, 0.4337], ["O", "4g", 0.2742, 0.2943, 0.0347], ["O", "4g", 0.4072, 0.2066, 0.6674]], "relaxed_in": "r²SCAN", "starting_structure": "a measured one from the Crystallography Open Database"}, "values": {"band_gap_in_mBJ_in_eV": 5.27, "excess_of_the_least_direct_gap_over_the_band_gap_in_mBJ_in_eV": 0}, "notes_on_the_results": {"notes": ["Band gap in mBJ, by VASP, on the structure that r²SCAN gave: 5.27 eV, direct, at Γ.", "The potential's strength c, which follows from the cell's mean of |∇ρ|/ρ, is 1.44. Becke and Johnson's own potential has c = 1.", "Band gap in r²SCAN itself, by our DFT code in the ground state: 3.43 eV, indirect, from the zone-boundary point k = (0.5, 0.5, −0.5) to Γ. Here k is in the reciprocal axes of the conventional cell."]}, "run_times": {"this_calculation": ["VASP, mBJ ground state and band-edge search (34 atoms, 24 k-points): 10 min on 16 vCPUs (Intel Xeon)."]}}